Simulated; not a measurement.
{"title": "GaCl₃(g) + NH₂* → NH(GaCl₂)* + HCl(g), at a surface Ga atom on otherwise H-covered GaN(0001)", "sort": "exchange with a surface group", "process": "epitaxy on GaN from the vapour, or its doping, pretreatment or contamination", "equation": "GaCl₃(g) + NH₂* → NH(GaCl₂)* + HCl(g)", "surface": "H-covered GaN(0001): the face that ends in Ga. Three top atoms in four bear H, except at the reacting site. The site is two neighbouring top atoms (Ga and Ga), of which the first bears NH₂ and the second H. The step takes place at the first of those two atoms. In the equation, * marks a group on the surface.", "molecules": ["gallium trichloride"], "series": [{"series": "exchange with a surface group, as the reaction changes (crystal: GaN; face: (0001); cover of the other sites: H; other atom's group: H; at a surface Ga atom, with one top atom in four uncovered)", "what_changes": "the reaction", "here": "GaCl₃(g) + NH₂* → NH(GaCl₂)* + HCl(g)"}, {"series": "exchange with a surface group, as the crystal changes (reaction: GaCl₃(g) + NH₂* → NH(GaCl₂)* + HCl(g); face: (0001); cover of the other sites: H; other atom's group: H)", "what_changes": "the crystal", "here": "GaN, at a surface Ga atom, with one top atom in four uncovered"}], "method": {"slab": "The slab has 8 atomic layers, and was built at the bulk's r²SCAN+rVV10 lattice constants. Its lowest two layers are held, as is the underside's ending of H on three dangling bonds in four and BF₃ on the fourth. The top's reconstruction and cover were chosen, and weren't tested against others. For this record DFT relaxed all but the 45 held atoms of the slab's 128 (Ga₄₈B₃N₄₉H₁₉F₉), in a periodic cell of 11.01 by 11.01 Å at 120° (1.05 nm²) that is 27.5 Å high.", "dft": "Plane-wave PAW DFT in our DFT code, with a cutoff of 570 eV (around which the plane waves fade out), a 2×2 mesh of k-points shifted from Γ by 0.5 and 0.5 of a step, Gaussian smearing of 0.02 eV and a dipole correction. Each gas is one molecule in a box, at the same cutoff. Structures were converged on r²SCAN+rVV10's own forces, to 0.03 eV/Å unless a doubt says otherwise, by our optimiser, in which a learned potential only chooses the next point. Each energy is then a single point with a search for lower electronic states, magnetic ones included. The values in HSE06-D3(BJ), rev-vdW-DF2, RPBE and ωB97M-V are such single points on r²SCAN+rVV10's structures, and not those methods' own minima or saddles. RPBE has no dispersion term, so can put a state that dispersion binds, as it does a large adsorbed molecule, far too high.", "search": "Paths were searched with the potential PET-MAD (PET-MAD-S 1.6, learned from r²SCAN without spin), with D3(BJ) added. From 2 choices of reacting atoms it relaxed 112 poses with the bonds half made, tried to climb from 18 of them to saddles, and drove the bonds from 10 other starts, and found 15 paths, repeats included. One of the lowest paths was then tried in DFT. Each saddle has a negative curvature in DFT, and was followed down on both sides. A lower path, or another reaction altogether, may exist. Any barrier between the gas and the path's start wasn't searched for in DFT.", "zero_point_terms": "They are harmonic, from the vibrations of 8 atoms at and around the reacting bonds, with all the others held. Each is for r²SCAN+rVV10's own states, and needn't suit a method whose value is between others.", "warnings": "The optimiser's points go through the program's interface for dynamics, which can warn of a trajectory's energy whenever the search jumps to an unrelated structure. A real change of electronic state at a given structure shows against its single point, and is then listed as a doubt."}, "known_errors": ["This sort of step hasn't been checked against measurements. Where 17 of our saddles' energies from the gas were set against experiments, mostly for small molecules on silicon and metals, r²SCAN+rVV10 was off by 0.38 eV on average (70% of their mean size), and too low in 16. On the same structures the error was 0.30 eV (55%) in rev-vdW-DF2, 0.28 eV (51%) in RPBE.", "In 94 random steps of this kind, a second search with two to four times the tries found a path more than 0.1 eV lower, or one with no barrier, in 6, where barriers averaged 1.0 eV. Six slower ones hadn't ended, and neither search can find a mechanism that wasn't among its routes.", "On our structures, mostly of non-metals, VASP's single points repeated 133 of r²SCAN+rVV10's barriers to 0.008 eV on average (1% of their mean size), and 159 reaction energies to 0.012 eV (1%). A finer k-mesh moved such values by under 0.01 eV on average (under 1%), and by 0.17 eV at most.", "Energies are electronic ones, extrapolated to no smearing, with no zero-point, thermal or entropy terms and no spin–orbit coupling. They hold for this slab and coverage, and the slab's size wasn't varied for this case."], "doubts": ["Some of these results are doubtful; see the notes after them."], "reacting_bonds": {"site_and_mechanism": "the two bonds swap partners", "bonds_to_form": ["Ga129–N126", "Cl130–H128"], "bonds_to_break": ["N126–H128"], "bonds_free_to_break_or_stay": ["Ga129–Cl130"]}, "outcome": "One saddle was found on the path. The path's largest rise is from the path's start to the products apart.", "values": [{"quantity": "barrier", "definition": "The energy of the saddle less that of the path's start.", "eV": {"r²SCAN+rVV10": 1.75, "HSE06-D3(BJ)": 1.77, "rev-vdW-DF2": 1.65, "RPBE": 1.71, "ωB97M-V": 1.98}, "agreement": "The slab's 4 methods with dispersion span 0.33 eV, or 19% of r²SCAN+rVV10's value.", "zero_point_term_to_add_eV": {"r²SCAN+rVV10": -0.18}}, {"quantity": "saddle's energy from the gas", "definition": "The energy of the saddle less that of the reactants apart. It's negative where the saddle lies below the gas's level.", "eV": {"r²SCAN+rVV10": -0.75, "HSE06-D3(BJ)": -0.88, "rev-vdW-DF2": -0.51, "RPBE": 0.44, "ωB97M-V": -0.56}, "agreement": "The slab's 4 methods with dispersion agree on the sign, and span 0.37 eV, or 49% of r²SCAN+rVV10's value. RPBE, without dispersion, has the opposite sign to r²SCAN+rVV10.", "zero_point_term_to_add_eV": {"r²SCAN+rVV10": -0.14}}, {"quantity": "reverse barrier", "definition": "The energy of the saddle less that of the path's end.", "eV": {"r²SCAN+rVV10": 0.03, "HSE06-D3(BJ)": 0.05, "rev-vdW-DF2": 0.04, "RPBE": 0.09, "ωB97M-V": 0.11}, "agreement": "The slab's 4 methods with dispersion span 0.08 eV.", "zero_point_term_to_add_eV": {"r²SCAN+rVV10": -0.04}}, {"quantity": "largest rise", "definition": "Each method's own largest rise from one state to a later one, between the reactants and the products, among the states that it calculated. In r²SCAN+rVV10 it's from the path's start to the products apart.", "eV": {"r²SCAN+rVV10": 2.08, "HSE06-D3(BJ)": 2.1, "rev-vdW-DF2": 1.95, "RPBE": 1.71, "ωB97M-V": 2.13}, "agreement": "The slab's 4 methods with dispersion span 0.18 eV, or 9% of r²SCAN+rVV10's value.", "zero_point_term_to_add_eV": {"r²SCAN+rVV10": -0.21}}, {"quantity": "adsorption energy", "definition": "The energy of the path's start less that of the reactants apart. It's negative where the gas binds. The value includes a change of the surface's own, in which Ga1–N126 parted. Only places near the reacting sites were searched.", "eV": {"r²SCAN+rVV10": -2.49, "HSE06-D3(BJ)": -2.65, "rev-vdW-DF2": -2.16, "RPBE": -1.27, "ωB97M-V": -2.54}, "agreement": "The slab's 4 methods with dispersion agree on the sign, and span 0.49 eV, or 20% of r²SCAN+rVV10's value. RPBE, without dispersion, has the same sign as r²SCAN+rVV10.", "zero_point_term_to_add_eV": {"r²SCAN+rVV10": 0.04}}, {"quantity": "reaction energy", "definition": "The energy of the products apart less that of the reactants apart. It's negative where the step releases energy. The surface after was relaxed from this path's end, and may not be in its lowest form.", "eV": {"r²SCAN+rVV10": -0.41, "HSE06-D3(BJ)": -0.55, "rev-vdW-DF2": -0.21, "RPBE": 0.41, "ωB97M-V": -0.41}, "agreement": "The slab's 4 methods with dispersion agree on the sign, and span 0.34 eV, or 83% of r²SCAN+rVV10's value. RPBE, without dispersion, has the opposite sign to r²SCAN+rVV10.", "zero_point_term_to_add_eV": {"r²SCAN+rVV10": -0.16}}, {"quantity": "reaction energy to the lowest product found", "definition": "The same equation's energy, to the lowest product of a separate search over sites and conformers, which a learned potential proposed and DFT relaxed. No path to that product was calculated. This case's series take this value. In it N126 is bonded to H127, Ga129 and Ga6; Ga129 is bonded to H125, N126, Cl131 and Cl132. It's also held by Ga1–Cl132.", "eV": {"r²SCAN+rVV10": -0.47, "HSE06-D3(BJ)": -0.6, "rev-vdW-DF2": -0.28, "RPBE": 0.34, "ωB97M-V": -0.46}, "agreement": "The slab's 4 methods with dispersion agree on the sign, and span 0.32 eV, or 68% of r²SCAN+rVV10's value. RPBE, without dispersion, has the opposite sign to r²SCAN+rVV10."}, {"quantity": "reaction energy before anything leaves", "definition": "The energy of the path's end less that of the reactants apart.", "eV": {"r²SCAN+rVV10": -0.78, "HSE06-D3(BJ)": -0.93, "rev-vdW-DF2": -0.55, "RPBE": 0.35, "ωB97M-V": -0.67}, "agreement": "The slab's 4 methods with dispersion agree on the sign, and span 0.38 eV, or 49% of r²SCAN+rVV10's value. RPBE, without dispersion, has the opposite sign to r²SCAN+rVV10.", "zero_point_term_to_add_eV": {"r²SCAN+rVV10": -0.1}}, {"quantity": "desorption energy of what leaves", "definition": "The energy of the products apart less that of the path's end. It includes the surface's relaxation afterwards, and no barrier to it was searched for.", "eV": {"r²SCAN+rVV10": 0.36, "HSE06-D3(BJ)": 0.38, "rev-vdW-DF2": 0.34, "RPBE": 0.06, "ωB97M-V": 0.26}, "agreement": "The slab's 4 methods with dispersion agree on the sign, and span 0.12 eV, or 33% of r²SCAN+rVV10's value. RPBE, without dispersion, has the same sign as r²SCAN+rVV10.", "zero_point_term_to_add_eV": {"r²SCAN+rVV10": -0.07}}], "rate_constants": {"about": "log₁₀ of rates in s⁻¹ over one saddle at one site, by harmonic transition-state theory. Each takes its method's energies, and r²SCAN+rVV10's quantum vibrations of the atoms that the zero-point terms cover, with those under 50 cm⁻¹ raised to that. The spread is that of the methods with dispersion. It isn't the whole error, since tunnelling, other paths, anharmonic motion and the other atoms' entropy are left out. None is given where a barrier is too low for the theory, or from a molecule that the method binds by under 3kT. They haven't been checked against measurements, and aren't rates of growth or etching.", "tables": [{"of": "From the gas over the saddle. It's for a free site and an ideal gas at 1 Torr, and holds while adsorbed molecules mostly desorb again. None is given where they would mostly fill the site. The products lie above this saddle, so the whole step can be far slower.", "rates": [{"celsius": 900, "log10_per_second": {"r²SCAN+rVV10": null, "HSE06-D3(BJ)": null, "rev-vdW-DF2": 4.1, "RPBE": 0.0, "ωB97M-V": 4.3}}, {"celsius": 1100, "log10_per_second": {"r²SCAN+rVV10": null, "HSE06-D3(BJ)": null, "rev-vdW-DF2": 3.8, "RPBE": 0.4, "ωB97M-V": 4.0}}]}, {"of": "From the path's start over the saddle. The molecule can desorb instead, so this doesn't rank gases by how readily they react. The products lie above this saddle, so the whole step can be far slower.", "rates": [{"celsius": 700, "log10_per_second": {"r²SCAN+rVV10": 4.9, "HSE06-D3(BJ)": 4.7, "rev-vdW-DF2": 5.3, "RPBE": 5.1, "ωB97M-V": 3.7}, "spread_in_decades": 1.6}, {"celsius": 900, "log10_per_second": {"r²SCAN+rVV10": 6.3, "HSE06-D3(BJ)": 6.2, "rev-vdW-DF2": 6.7, "RPBE": 6.5, "ωB97M-V": 5.3}, "spread_in_decades": 1.4}, {"celsius": 1100, "log10_per_second": {"r²SCAN+rVV10": 7.3, "HSE06-D3(BJ)": 7.2, "rev-vdW-DF2": 7.7, "RPBE": 7.5, "ωB97M-V": 6.5}, "spread_in_decades": 1.2}]}]}, "states": {"about": "All of these are r²SCAN+rVV10's, unless a key names another method. An atom's number is its place in the cell, and a bonded neighbour is any atom within about 1.3 times the sum of the covalent radii, which at a saddle can be a mere contact. Energies count from the surface before the step, with any arriving gas far away. An imaginary wavenumber is from DFT's curvature along a direction that the optimiser's model gave, so its size is a lower limit. Stiff vibrations are the harmonic ones above 1300 cm⁻¹, of the atoms around the reacting bonds alone. A slab's gap and edges are those of the whole thin slab at its k-points, surface states and underside included, so they aren't the material's own. Those points omit Γ, so they can overstate even the slab's gap, and serve only to compare states. Where a molecule has no bound empty level, its LUMO is a state of its box. The dipole is the whole cell's, and is positive where its positive end is on top.", "in_order": [{"state": "the surface before the step", "is": "a minimum", "lengths_Å": {"N126–H128": 1.02}, "stiff_vibrations_per_cm": [1543, 3430, 3526], "bonded_neighbours_Å": {"N126": "H128 1.02, H127 1.02, Ga6 2.08, Ga1 2.09", "H128": "N126 1.02"}, "bader_charges_e": {"N126": -1.3, "H128": 0.4}, "gap_eV": {"r²SCAN+rVV10": 3.23, "HSE06-D3(BJ)": 4.12}, "band_edges_from_the_vacuum_eV": {"r²SCAN+rVV10": {"highest_filled": -6.6, "lowest_empty": -3.37}, "HSE06-D3(BJ)": {"highest_filled": -7.12, "lowest_empty": -3.0}}, "dipole_e_Å": 0.96}, {"state": "the arriving gas", "is": "a molecule of GaCl₃", "lengths_Å": {"Ga129–Cl130": 2.1}, "bonded_neighbours_Å": {"Ga129": "Cl131 2.10, Cl130 2.10, Cl132 2.10", "Cl130": "Ga129 2.10"}, "bader_charges_e": {"Ga129": 1.61, "Cl130": -0.54}, "homo_lumo_gap_eV": {"r²SCAN+rVV10": 5.66, "HSE06-D3(BJ)": 6.61}}, {"state": "the path's start", "is": "a minimum", "energy_eV": -2.49, "lengths_Å": {"Ga129–N126": 1.96, "Cl130–H128": 3.08, "N126–H128": 1.02, "Ga129–Cl130": 2.13}, "stiff_vibrations_per_cm": [1552, 3362, 3436], "bonded_neighbours_Å": {"N126": "H127 1.02, H128 1.02, Ga129 1.96, Ga6 1.99", "H128": "N126 1.02", "Ga129": "N126 1.96, Cl130 2.13, Cl132 2.13, Cl131 2.30", "Cl130": "Ga129 2.13"}, "bader_charges_e": {"N126": -1.32, "H128": 0.41, "Ga129": 1.68, "Cl130": -0.58, "sum over the atoms from the gas": -0.09}, "gap_eV": {"r²SCAN+rVV10": 3.28, "HSE06-D3(BJ)": 4.19}, "dipole_e_Å": 0.37, "other_bonds_since_the_reactants": "Ga1–Cl131 formed, and Ga1–N126 parted"}, {"state": "the saddle", "is": "a saddle", "energy_eV": -0.75, "lengths_Å": {"Ga129–N126": 1.87, "Cl130–H128": 1.5, "N126–H128": 1.36, "Ga129–Cl130": 3.28}, "angles_deg": {"H128–N126–Ga129": 94, "Cl130–Ga129–N126": 59, "N126–H128–Cl130": 164, "Ga129–Cl130–H128": 42}, "imaginary_wavenumber_per_cm": 328, "stiff_vibrations_per_cm": [3467], "bonded_neighbours_Å": {"N126": "H127 1.02, Ga129 1.87, Ga6 1.91", "H128": "Cl130 1.50", "Ga129": "H119 1.77, N126 1.87, Cl132 2.10, Cl131 2.29", "Cl130": "H128 1.50"}, "bader_charges_e": {"N126": -1.39, "H128": 0.45, "Ga129": 1.61, "Cl130": -0.62}, "gap_eV": {"r²SCAN+rVV10": 2.39, "HSE06-D3(BJ)": 3.35}, "dipole_e_Å": 0.04, "other_bonds_since_the_reactants": "Ga1–Cl131 and H119–Ga129 formed, and Ga1–N126 parted"}, {"state": "the path's end", "is": "a minimum", "energy_eV": -0.78, "lengths_Å": {"Ga129–N126": 1.84, "Cl130–H128": 1.35, "N126–H128": 1.71, "Ga129–Cl130": 3.66}, "stiff_vibrations_per_cm": [2031, 3480], "bonded_neighbours_Å": {"N126": "H127 1.02, Ga129 1.84, Ga6 1.89", "H128": "Cl130 1.35", "Ga129": "H119 1.76, N126 1.84, Cl132 2.10, Cl131 2.31", "Cl130": "H128 1.35"}, "bader_charges_e": {"N126": -1.41, "H128": 0.38, "Ga129": 1.6, "Cl130": -0.47}, "gap_eV": {"r²SCAN+rVV10": 3.06, "HSE06-D3(BJ)": 4.02}, "dipole_e_Å": 0.2, "other_bonds_since_the_reactants": "Ga1–Cl131 and H119–Ga129 formed, and Ga1–N126 parted"}, {"state": "the surface after the step", "is": "a minimum", "lengths_Å": {"Ga129–N126": 1.8}, "stiff_vibrations_per_cm": [3558], "bonded_neighbours_Å": {"N126": "H127 1.01, Ga129 1.80, Ga6 1.86", "Ga129": "H119 1.77, N126 1.80, Cl132 2.11, Cl131 2.33"}, "bader_charges_e": {"N126": -1.46, "Ga129": 1.6}, "gap_eV": {"r²SCAN+rVV10": 2.8, "HSE06-D3(BJ)": 3.77}, "band_edges_from_the_vacuum_eV": {"r²SCAN+rVV10": {"highest_filled": -6.84, "lowest_empty": -4.04}, "HSE06-D3(BJ)": {"highest_filled": -7.46, "lowest_empty": -3.69}}, "dipole_e_Å": 0.54, "other_bonds_since_the_reactants": "Ga1–Cl131 and H119–Ga129 formed, and Ga1–N126 parted"}, {"state": "the leaving gas", "is": "a molecule of HCl", "lengths_Å": {"Cl130–H128": 1.28}, "stiff_vibrations_per_cm": [2969], "bonded_neighbours_Å": {"H128": "Cl130 1.28", "Cl130": "H128 1.28"}, "bader_charges_e": {"H128": 0.29, "Cl130": -0.29}, "homo_lumo_gap_eV": {"r²SCAN+rVV10": 7.77, "HSE06-D3(BJ)": 8.29}}]}, "structures": {"about": "Positions in Å of the reacting groups and the atoms that hold them, with the vacuum along +z. The slab is periodic in its plane, so two bonded atoms may be printed a cell apart. The minima and saddles are r²SCAN+rVV10's.", "the path's start": "Ga1 3.66 -0.01 16.30; Ga6 3.65 3.16 16.38; H119 6.43 1.65 18.06; N126 3.65 3.34 18.36; H127 4.46 3.91 18.60; H128 2.82 3.89 18.59; Ga129 3.67 1.93 19.73; Cl130 1.86 2.03 20.85; Cl131 3.68 -0.09 18.63; Cl132 5.50 2.06 20.81", "the saddle": "Ga1 3.66 -0.02 16.29; Ga6 3.65 3.19 16.43; H119 6.29 1.59 18.01; N126 3.87 3.22 18.33; H127 4.24 4.12 18.63; H128 2.85 3.06 19.22; Ga129 4.93 1.89 19.10; Cl130 2.05 2.73 20.44; Cl131 3.75 -0.02 18.63; Cl132 5.93 1.83 20.94", "the path's end": "Ga1 3.66 -0.02 16.30; Ga6 3.65 3.19 16.45; H119 6.32 1.58 18.01; N126 3.83 3.20 18.34; H127 4.12 4.11 18.68; H128 2.54 3.04 19.45; Ga129 4.95 1.92 19.06; Cl130 1.74 2.91 20.54; Cl131 3.77 -0.02 18.63; Cl132 5.85 1.85 20.96"}, "notes_on_the_results": {"doubts": ["As relaxed, the surface differs from the surface as it was built and described: it has gained 1 Ga–N bond.", "As the surface before the step was relaxed, Ga1–N126 formed, so it may differ from its description."]}, "run_times": ["relaxations with the learned potential PET-MAD and D3(BJ) (128 atoms): 127 s on 8 vCPUs (AMD EPYC).", "search for the step's paths with the learned potential PET-MAD and D3(BJ) (132 atoms): 3,370 s on 16 vCPUs (AMD EPYC).", "r²SCAN+rVV10 relaxation in our DFT code, with the learned potential PET-MAD choosing the steps, 6 runs (128 to 132 atoms): 83 to 256 s each on 16 vCPUs (AMD EPYC, Intel Xeon).", "r²SCAN+rVV10 single point in our DFT code, with a search for lower electronic states, 9 runs (128 to 132 atoms): 138 to 361 s each on 16 vCPUs (AMD EPYC, AMD EPYC 9755, Intel Xeon).", "r²SCAN+rVV10 relaxation of a molecule in our DFT code, with the learned potential PET-MAD choosing the steps, 2 runs (2 to 4 atoms): 28 to 33 s each on 8 vCPUs (AMD EPYC, AMD EPYC 9755).", "r²SCAN+rVV10 single point of a molecule in our DFT code, with a search for lower electronic states, 2 runs (2 to 4 atoms): 22 to 35 s each on 8 vCPUs (AMD EPYC, AMD EPYC 9755).", "r²SCAN+rVV10 search for saddles and their ends in our DFT code, with the learned potential PET-MAD choosing the steps (132 atoms): 1,276 s on 16 vCPUs (AMD EPYC 9755).", "search for the lowest product with the learned potential PET-MAD and D3(BJ) (132 atoms): 400 s on 16 vCPUs (AMD EPYC).", "rev-vdW-DF2 single point in our DFT code, with a search for lower electronic states, 2 runs (128 to 130 atoms): 123 to 239 s each on 16 vCPUs (AMD EPYC, Intel Xeon).", "RPBE single point in our DFT code, with a search for lower electronic states, 2 runs (128 to 130 atoms): 93 to 134 s each on 16 vCPUs (AMD EPYC).", "HSE06-D3(BJ) single point in our DFT code, with a search for lower electronic states (130 atoms): 29 s on one H100.", "ωB97M-V single point in our DFT code, with a search for lower electronic states (130 atoms): 67 s on one H100.", "rev-vdW-DF2 single point of a molecule in our DFT code, with a search for lower electronic states, 2 runs (2 to 4 atoms): 19 to 28 s each on 8 vCPUs (AMD EPYC, AMD EPYC 9755).", "RPBE single point of a molecule in our DFT code, with a search for lower electronic states, 2 runs (2 to 4 atoms): 11 to 15 s each on 8 vCPUs (AMD EPYC, AMD EPYC 9755).", "HSE06-D3(BJ) single point of a molecule in our DFT code, with a search for lower electronic states, 2 runs (2 to 4 atoms): 22 to 23 s each on 8 vCPUs (AMD EPYC, AMD EPYC 9755).", "ωB97M-V single point of a molecule in our DFT code, with a search for lower electronic states, 2 runs (2 to 4 atoms): 66 to 98 s each on 8 vCPUs (AMD EPYC, AMD EPYC 9755).", "HSE06-D3(BJ) single point in our DFT code, with a search for lower electronic states (128 atoms): 30 s on one H200.", "ωB97M-V single point in our DFT code, with a search for lower electronic states (128 atoms): 59 s on one H200.", "rev-vdW-DF2 single points on 4 structures in our DFT code, with a search for lower electronic states (132 atoms): 1,195 s on 16 vCPUs (AMD EPYC 9755).", "RPBE single points on 4 structures in our DFT code, with a search for lower electronic states (132 atoms): 763 s on 16 vCPUs (Intel Xeon).", "HSE06-D3(BJ) single points on 4 structures in our DFT code, with a search for lower electronic states (132 atoms): 5,607 s on 16 vCPUs (Intel Xeon 6975P-C).", "a run of our DFT code that needed more memory (130 atoms): 3,085 s on 16 vCPUs (AMD EPYC 9755).", "ωB97M-V single points on 4 structures in our DFT code, with a search for lower electronic states (132 atoms): 13,865 s on 32 vCPUs (AMD EPYC 9755).", "r²SCAN+rVV10 force constants by finite differences in our DFT code, 5 runs (128 to 132 atoms): 488 to 2,391 s each on 16 vCPUs (AMD EPYC, Intel Xeon).", "r²SCAN+rVV10 force constants by finite differences in our DFT code, 2 runs (2 to 4 atoms): 46 to 98 s each on 8 vCPUs (AMD EPYC, AMD EPYC 9755)."]}